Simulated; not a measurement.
{"formula": "Rb2NbOCl5", "space_group": "I4mm", "property": "band gap", "method": {"name": "HSE06, without phonons or spin–orbit coupling, but for the values that name the coupling", "program": "dft", "known_error": "In our tests on 25 oxides of early transition metals to which it gave 2 to 4 eV, HSE06 missed the measured gap, mostly an edge of absorption, by 0.4 eV on average, and was usually too wide."}, "notes": ["Coordinates of k are in the reciprocal axes of the conventional cell."], "values": {"band_gap_eV": 3.2, "gap_type": "indirect, but nearly direct", "valence_top_at": "Γ", "conduction_bottom_at": "zone-boundary point k = (0, 0, 1)", "least_direct_gap_eV": 3.23, "least_direct_gap_at": "Γ", "band_gap_with_spin_orbit_eV": 3.16}, "structure": {"cell": {"a": 6.874, "c": 10.078}, "sites": [["Rb", "4b", 0, 0.5, 0], ["Nb", "2a", 0, 0, 0.229], ["O", "2a", 0, 0, 0.058], ["Cl", "2a", 0, 0, 0.4899], ["Cl", "8c", 0.2473, 0.2473, 0.2525]], "relaxed_in": "r²SCAN+rVV10", "starting_structure": "a calculated one from the Alexandria database"}, "ground_state": {"method": "r²SCAN+rVV10", "program": "dft", "energy_above_hull_meV_per_atom": 0, "band_gap_eV": 2.27, "magnetic_order": "none"}, "notes_on_the_results": {"notes": ["The gap with spin–orbit coupling is HSE06's, less the 0.04 eV that the coupling takes from the gap in r²SCAN on this structure."]}, "run_times": {"this_property": ["HSE06 single point with band energies (9 atoms, 75 k-points, bands at 4 k-points): 21 s on 16 vCPUs (AMD EPYC).", "r²SCAN single point, 2 runs (9 atoms): 7 s (75 k-points) and 7 s (200 k-points) on 4 vCPUs (AMD EPYC).", "r²SCAN single point with band energies, 2 runs (9 atoms, 75 k-points): 5 s (bands at 6 k-points) and 8 s (bands at 34 k-points) on 4 vCPUs (AMD EPYC).", "r²SCAN+SOC single point with band energies (9 atoms, 75 k-points, with a search for the band edges over many further k-points): 22 s on 16 vCPUs (AMD EPYC).", "Together these used 13 vCPU-minutes.", "Of these, the runs added for a study of the band edges with spin–orbit coupling (methods run: r²SCAN, r²SCAN+SOC) used 7.7 vCPU-minutes.", "A calculation may also rest on runs that weren't added for it."]}}